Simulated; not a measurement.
{"formula": "Ga2SiSe", "space_group": "I-42d", "property": "Pockels effect", "method": {"name": "r²SCAN perturbation theory for χ⁽²⁾, the Raman tensors, the Born charges and the vibrations at Γ, in a clamped cell at 0 K and at low optical frequency", "program": "The DFT code, with our own scripts for combining those by Veithen, Gonze and Ghosez's formula", "known_error": "In our tests on three crystals whose gaps in r²SCAN are under 1.5 eV, CdSe's r was 0.9 times the measured one, GaAs's 1.4 times, and CuCl's had the wrong sign."}, "notes": ["r is in Voigt's notation, with x, y and z along a, b and c. Symmetry gives the entries that aren't listed, and all change sign in the inverted crystal.", "Each largest value is over all polarisations of the light and directions of the field. The field's sense, which isn't given, is the one that makes r positive, and its parts' signs follow that.", "A field E changes the refractive index n by −n³rE/2.", "The remaining notes are on the crystal's structure and ground state.", "The gap in r²SCAN is typically 20 to 30% too narrow, by our tests."], "values": {"largest_r_pm_per_V": 3.79, "largest_n3r_pm_per_V": 139, "largest_n3r_over_the_permittivity_along_the_field_pm_per_V": 9.7, "of_the_largest_r": {"light_polarised": "at θ = 59° from z and φ = 45° from x", "field": "at θ = 47° from z and φ = 45° from x", "electrons_part_pm_per_V": 3.9, "ions_part_pm_per_V": -0.11, "clamped_permittivity_along_the_field": 14.3, "vibrations_that_give_most": [{"frequency_cm-1": 188, "part_pm_per_V": 0.17, "kinetic_energy": "68% on Se and 31% on Ga"}, {"frequency_cm-1": 172, "part_pm_per_V": 0.14, "kinetic_energy": "59% on Se and 40% on Ga"}, {"frequency_cm-1": 398, "part_pm_per_V": -0.11, "kinetic_energy": "76% on Si and 24% on Ga"}]}, "r_pm_per_V": {"r63": 3.53, "r41": 3.13}, "electrons_parts_pm_per_V": {"r63": 3.47, "r41": 3.34}, "ions_parts_pm_per_V": {"r63": 0.06, "r41": -0.21}, "refractive_indices_for_light_polarised": {"across c": 3.301, "along c": 3.367}}, "structure": {"cell": {"a": 5.679, "c": 11.481}, "sites": [["Ga", "8d", 0.2233, 0.25, 0.125], ["Si", "4a", 0, 0, 0], ["Se", "4b", 0, 0, 0.5]], "relaxed_in": "r²SCAN", "starting_structure": "a calculated one from the Alexandria database"}, "ground_state": {"method": "r²SCAN", "program": "dft", "energy_above_hull_meV_per_atom": 37, "magnetic_order": "none"}, "notes_on_the_results": {"notes": ["The electrons' response keeps r²SCAN's own gap, which is about 1.4 eV on its k-mesh, though a mesh can miss the band edges. The cell is clamped, as above its acoustic resonances, so the part that a piezoelectric strain adds is left out.", "The product n³r is largest for about the same light and field as r.", "The ratio of n³r to the clamped permittivity along the field is largest for about the same light and field as r."]}, "run_times": {"this_property": ["r²SCAN DFPT Raman tensors and χ⁽²⁾ with their ground state (8 atoms, 4×4×4 k-mesh, 11×11×11 k-mesh for the density and further k-points of its own for the field's response): 4.7 min on 16 vCPUs (AMD EPYC).", "r²SCAN DFPT Γ-point phonons, permittivity and Born charges with their ground state (8 atoms, 147 k-points, further k-points of its own for the field's response): 42 s on 16 vCPUs (AMD EPYC).", "Together these used 87 vCPU-minutes."]}}